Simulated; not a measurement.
{"material": "amorphous SiO₂/largely crystalline HfO₂ with an oxide layer of 50% Na and 50% Zr", "family": "dipole layers between amorphous silica and largely crystalline hafnia", "design": {"dopant": "Zr", "codopant": "Na", "share": 50}, "added_cations_1e14_per_cm2": {"Na": 3.63, "Zr": 3.63}, "method": "Learned potentials made this structure. NEP89 quenched the two films, and PET-MAD relaxed them, and then, with every mass set to 25 u, melted the middle of the stack at 5000 K, held it at 3200 K for 4.5 ps, cooled it to 1400 K in 9 ps and then to 100 K, and relaxed it. r²SCAN at 500 eV (PAW, Γ point, dipole correction) then relaxed it for up to 12 steps, towards 0.12 eV/Å. Atoms tagged 0 stayed where the potentials put them, and those tagged 2 moved as one body. The undoped stacks' and crystalline oxides' values were calculated beforehand in the DFT code, with the same PAW files. A threshold shift is the vacuum step of a blank, which is the same stack with a layer of HfO₂, less this stack's.", "check_against_measurements": "This method missed its check: for six elements, differences between mean shifts were 0.32 V off, where 0.25 was allowed and predicting no change gives 0.44. That supports a large change's direction, and not its size. The other quantities are unchecked. No measured shift was compared for Na. No measured shift was compared for Zr.", "limits": "There is no silicon channel, gate metal or fixed charge, and the layer was put at the interface by hand. The potentials have no explicit long-range electrostatics. PET-MAD's energies favour large dipoles more than r²SCAN's do, so it probably exaggerates differences between layers. The slab's free faces can set its gap. The melt's height is fixed by an assumed volume for each oxide, which the added thickness mostly repeats.", "note": "This is one small glass. Its step scatters from glass to glass by 0.6 to 1.2 V, depending on the layer, so only the mean of many is a prediction. A state's shares are as the DFT code divides it among the atoms, and another division would give other shares.", "zero_of_the_shifts": "The blank only adds HfO₂ to HfO₂, which should shift nothing, yet its vacuum step lies 0.26 ± 0.05 V from that of the stack with no layer, for an unknown cause. So the zero of these shifts is unsure by about that much, and those from the blank were mostly more negative than the measured ones.", "threshold_shift_of_all_cells_V": {"mean": -0.966, "standard_error": 0.083, "cells": 127, "mean_from_the_stack_with_no_layer": -0.701}, "r2SCAN": {"vacuum_step_hafnia_less_silica_eV": 2.179, "slab_gap_eV": 1.927, "highest_filled_state_shares": {"O": 0.96, "Si": 0.0, "Hf": 0.04, "Zr": 0.0, "Na": 0.0}, "lowest_empty_state_shares": {"O": 0.64, "Si": 0.19, "Hf": 0.0, "Zr": 0.0, "Na": 0.17}, "threshold_shift_V": -4.085, "largest_force_left_eV_per_angstrom": 0.084, "dopants": {"Na": {"effective_coordination_number": 4.62, "oxygen_bond_angstrom": 2.541, "share_of_its_oxygens_on_Si": 0.81, "share_of_its_oxygens_on_Hf": 0.24}, "Zr": {"effective_coordination_number": 5.26, "oxygen_bond_angstrom": 2.073, "share_of_its_oxygens_on_Si": 0.35, "share_of_its_oxygens_on_Hf": 0.75}}, "Si_O_Si_bridges": 42, "oxygens_on_one_Si": 12, "O_O_bonds": 0}, "structure_from_the_learned_potentials": {"cell_angstrom": [10.5, 10.5, 29.0], "elements": "O O O O O Si O Si O O O O Si O Si O Si O Si O O O O Si O Si Si Si O Si O O O Si O Si Si O Si Si O O Si O O Si O Si O O O O O O O Si Si O O O O Si O O O O O O Si O O Si O Hf O O O O Hf Hf O O Hf O O Hf O O Hf O Hf O O O O O Hf O Hf O O O O O O O Hf O O O Hf Hf Hf O O Hf O Hf Hf O O O Hf Hf Hf O O O O O O Hf Hf Hf O O Hf O O O O O O Hf O Zr Na O O Zr O O Na Zr O Na O Na O O Zr O", "tags": "000101110101011001100000000101101110000000101101110011000101111110111101122221211211221121212222121122221221211221121212221111222112111211111212111111111111111111", "positions_angstrom": [[1.98, 3.914, 8.086], [7.871, 2.614, 8.204], [5.545, 5.747, 6.708], [5.28, 8.086, 10.644], [4.013, 0.08, 6.128], [2.12, 0.135, 12.025], [3.447, 0.58, 12.843], [9.809, 4.578, 11.334], [9.98, 6.447, 5.326], [6.568, 1.536, 17.881], [4.756, 4.007, 8.476], [3.174, 2.0, 15.154], [0.583, 4.335, 8.816], [7.017, 9.873, 9.954], [5.42, 7.64, 12.235], [0.914, 9.46, 9.066], [7.845, 2.907, 6.589], [8.564, 3.912, 10.455], [2.045, 10.452, 9.667], [8.814, 4.104, 6.068], [8.344, 1.584, 5.754], [6.611, 7.559, 8.385], [1.002, 4.284, 5.672], [5.262, 9.753, 6.744], [1.362, 9.98, 6.552], [8.335, 0.04, 6.276], [10.143, 5.045, 6.167], [5.33, 9.288, 14.884], [5.351, 8.254, 6.121], [2.865, 6.356, 13.447], [0.928, 10.282, 13.038], [2.798, 0.661, 8.38], [6.732, 6.676, 12.156], [7.683, 0.386, 11.068], [5.966, 3.661, 16.491], [9.176, 7.733, 5.965], [5.084, 4.227, 6.906], [10.095, 8.07, 7.262], [2.203, 3.553, 6.498], [0.196, 9.522, 7.617], [6.27, 3.27, 6.338], [4.989, 9.603, 8.331], [3.572, 2.009, 13.625], [9.394, 0.018, 7.531], [8.344, 10.254, 12.344], [6.547, 2.544, 12.755], [2.123, 1.965, 6.193], [1.312, 3.93, 13.26], [8.81, 1.199, 10.222], [6.561, 1.588, 11.385], [6.756, 10.362, 6.615], [8.835, 9.25, 5.347], [4.192, 6.654, 12.531], [5.608, 8.843, 13.297], [10.26, 2.956, 8.989], [2.582, 0.539, 6.78], [6.294, 7.138, 6.838], [2.727, 9.567, 10.867], [7.734, 7.048, 6.157], [7.566, 1.939, 13.834], [6.866, 4.102, 12.369], [7.552, 5.494, 12.917], [8.521, 3.327, 16.145], [3.25, 5.805, 14.899], [1.637, 1.144, 10.739], [10.331, 5.324, 7.769], [5.031, 2.618, 13.3], [0.515, 5.031, 10.272], [8.823, 2.607, 9.506], [2.456, 2.864, 12.817], [3.7, 4.014, 6.09], [5.985, 8.766, 9.372], [8.275, 0.29, 15.819], [1.832, 7.326, 22.146], [5.329, 0.643, 23.674], [0.081, 0.956, 21.847], [5.328, 3.45, 23.611], [1.28, 6.863, 18.929], [8.832, 2.076, 22.141], [8.451, 8.894, 16.69], [10.056, 8.68, 17.901], [1.829, 0.643, 23.669], [6.902, 0.446, 19.568], [7.24, 9.324, 18.265], [5.333, 8.703, 23.62], [5.332, 7.327, 22.15], [1.924, 7.65, 13.405], [8.805, 1.134, 19.97], [3.582, 9.991, 23.245], [1.668, 9.872, 19.432], [0.083, 9.993, 23.243], [3.64, 1.538, 18.02], [3.581, 0.957, 21.854], [8.832, 5.89, 23.671], [5.326, 5.889, 23.673], [7.085, 8.735, 21.668], [3.481, 0.436, 16.369], [0.081, 6.209, 21.851], [9.347, 0.375, 14.052], [5.268, 9.758, 19.787], [1.83, 5.889, 23.667], [3.581, 6.21, 21.851], [1.828, 3.45, 23.606], [7.08, 6.211, 21.858], [5.748, 4.331, 19.527], [3.574, 3.479, 21.656], [0.078, 4.739, 23.236], [3.704, 9.187, 15.11], [0.081, 8.73, 21.665], [8.782, 6.88, 16.558], [4.962, 3.139, 18.278], [3.577, 4.74, 23.237], [5.33, 2.075, 22.144], [0.208, 1.81, 17.788], [6.365, 6.45, 17.764], [7.082, 9.993, 23.249], [5.456, 0.414, 15.312], [1.83, 2.075, 22.138], [3.553, 0.374, 19.697], [1.834, 8.701, 23.615], [8.83, 3.451, 23.61], [0.076, 3.481, 21.653], [1.848, 8.494, 17.932], [6.995, 5.79, 19.68], [0.28, 0.868, 19.481], [0.47, 4.944, 17.2], [7.079, 3.484, 21.658], [7.081, 0.96, 21.86], [8.833, 8.702, 23.623], [5.534, 7.179, 20.013], [3.74, 9.558, 17.94], [7.079, 4.74, 23.242], [10.477, 3.082, 16.322], [5.317, 8.175, 18.309], [8.78, 6.888, 19.973], [8.836, 0.644, 23.671], [9.905, 6.519, 18.343], [1.906, 1.797, 20.089], [5.242, 1.754, 20.027], [6.29, 8.499, 15.908], [1.665, 10.152, 16.435], [3.59, 8.733, 21.664], [0.917, 4.23, 14.766], [8.832, 7.329, 22.151], [9.058, 5.687, 12.225], [7.435, 5.218, 16.563], [2.964, 3.631, 10.503], [9.834, 9.064, 14.86], [1.988, 5.258, 12.584], [1.404, 8.946, 14.799], [10.468, 1.756, 14.774], [0.013, 3.528, 12.321], [10.125, 6.315, 14.784], [2.481, 5.651, 16.816], [8.398, 4.962, 18.318], [6.256, 5.294, 9.931], [3.422, 4.201, 17.638], [5.568, 1.812, 8.887], [7.655, 5.564, 14.482], [1.314, 7.476, 16.148], [6.992, 1.908, 15.968], [3.554, 7.174, 17.67]]}, "structure_after_r2SCAN": {"cell_angstrom": [10.5, 10.5, 29.0], "elements": "O O O O O Si O Si O O O O Si O Si O Si O Si O O O O Si O Si Si Si O Si O O O Si O Si Si O Si Si O O Si O O Si O Si O O O O O O O Si Si O O O O Si O O O O O O Si O O Si O Hf O O O O Hf Hf O O Hf O O Hf O O Hf O Hf O O O O O Hf O Hf O O O O O O O Hf O O O Hf Hf Hf O O Hf O Hf Hf O O O Hf Hf Hf O O O O O O Hf Hf Hf O O Hf O O O O O O Hf O Zr Na O O Zr O O Na Zr O Na O Na O O Zr O", "tags": "000101110101011001100000000101101110000000101101110011000101111110111101122221211211221121212222121122221221211221121212221111222112111211111212111111111111111111", "positions_angstrom": [[1.98, 3.914, 8.086], [7.871, 2.614, 8.204], [5.545, 5.747, 6.708], [5.246, 8.036, 10.605], [4.013, 0.08, 6.128], [2.149, 0.074, 12.013], [3.495, 0.51, 12.8], [9.795, 4.562, 11.32], [9.98, 6.447, 5.326], [6.498, 1.392, 17.806], [4.756, 4.007, 8.476], [3.19, 1.93, 15.134], [0.583, 4.335, 8.816], [7.019, 9.848, 9.922], [5.394, 7.544, 12.186], [0.914, 9.46, 9.066], [7.845, 2.907, 6.589], [8.55, 3.935, 10.41], [2.052, 10.441, 9.667], [8.814, 4.104, 6.068], [8.344, 1.584, 5.754], [6.611, 7.559, 8.385], [1.002, 4.284, 5.672], [5.262, 9.753, 6.744], [1.362, 9.98, 6.552], [8.335, 0.04, 6.276], [10.143, 5.045, 6.167], [5.295, 9.186, 14.81], [5.351, 8.254, 6.121], [2.862, 6.234, 13.425], [0.959, 10.178, 12.992], [2.798, 0.661, 8.38], [6.725, 6.605, 12.061], [7.673, 0.362, 11.041], [5.902, 3.535, 16.416], [9.176, 7.733, 5.965], [5.084, 4.227, 6.906], [10.095, 8.07, 7.262], [2.203, 3.553, 6.498], [0.196, 9.522, 7.617], [6.27, 3.27, 6.338], [4.989, 9.603, 8.331], [3.559, 1.932, 13.604], [9.394, 0.018, 7.531], [8.331, 10.191, 12.289], [6.502, 2.502, 12.711], [2.123, 1.965, 6.193], [1.259, 3.806, 13.242], [8.802, 1.196, 10.21], [6.531, 1.555, 11.325], [6.756, 10.362, 6.615], [8.835, 9.25, 5.347], [4.196, 6.514, 12.478], [5.589, 8.757, 13.219], [10.26, 2.956, 8.989], [2.582, 0.539, 6.78], [6.294, 7.138, 6.838], [2.771, 9.54, 10.819], [7.734, 7.048, 6.157], [7.502, 1.874, 13.779], [6.845, 4.051, 12.295], [7.516, 5.438, 12.885], [8.472, 3.219, 16.1], [3.219, 5.692, 14.875], [1.627, 1.095, 10.744], [10.331, 5.324, 7.769], [4.966, 2.62, 13.187], [0.49, 5.056, 10.258], [8.82, 2.608, 9.506], [2.37, 2.706, 12.813], [3.7, 4.014, 6.09], [5.971, 8.75, 9.373], [8.236, 0.177, 15.756], [1.757, 7.338, 22.035], [5.254, 0.655, 23.563], [0.006, 0.969, 21.737], [5.253, 3.462, 23.501], [1.258, 6.691, 18.751], [8.757, 2.088, 22.03], [8.411, 8.779, 16.646], [10.03, 8.566, 17.822], [1.754, 0.656, 23.558], [6.838, 0.329, 19.537], [7.213, 9.211, 18.2], [5.258, 8.715, 23.509], [5.258, 7.339, 22.04], [1.92, 7.518, 13.291], [8.729, 1.027, 19.865], [3.507, 10.004, 23.134], [1.615, 9.752, 19.335], [0.008, 10.006, 23.133], [3.56, 1.41, 17.94], [3.506, 0.97, 21.743], [8.757, 5.903, 23.56], [5.252, 5.902, 23.563], [7.01, 8.747, 21.558], [3.455, 0.307, 16.305], [0.006, 6.222, 21.741], [9.311, 0.27, 14.036], [5.2, 9.66, 19.686], [1.755, 5.902, 23.556], [3.506, 6.222, 21.74], [1.753, 3.462, 23.496], [7.006, 6.223, 21.748], [5.631, 4.262, 19.396], [3.5, 3.492, 21.546], [0.004, 4.751, 23.125], [3.676, 9.049, 15.016], [0.006, 8.742, 21.555], [8.721, 6.758, 16.521], [4.886, 3.006, 18.198], [3.502, 4.752, 23.127], [5.255, 2.088, 22.034], [0.117, 1.648, 17.712], [6.314, 6.362, 17.691], [7.008, 10.005, 23.139], [5.414, 0.308, 15.215], [1.755, 2.087, 22.027], [3.478, 0.266, 19.652], [1.76, 8.713, 23.504], [8.755, 3.464, 23.499], [0.001, 3.493, 21.542], [1.791, 8.396, 17.837], [6.916, 5.672, 19.648], [0.206, 0.733, 19.439], [0.381, 4.795, 17.143], [7.004, 3.496, 21.548], [7.006, 0.973, 21.749], [8.758, 8.714, 23.512], [5.461, 7.085, 19.924], [3.682, 9.445, 17.847], [7.004, 4.753, 23.132], [10.419, 2.962, 16.289], [5.269, 8.078, 18.236], [8.694, 6.832, 19.861], [8.761, 0.656, 23.56], [9.832, 6.381, 18.288], [1.827, 1.694, 19.979], [5.176, 1.666, 19.925], [6.269, 8.398, 15.814], [1.635, 10.029, 16.313], [3.515, 8.746, 21.553], [0.822, 4.156, 14.712], [8.758, 7.342, 22.04], [9.051, 5.64, 12.247], [7.346, 5.106, 16.537], [2.98, 4.004, 10.793], [9.799, 8.944, 14.772], [2.016, 5.102, 12.556], [1.366, 8.798, 14.712], [10.43, 1.671, 14.682], [-0.006, 3.455, 12.234], [10.05, 6.19, 14.777], [2.403, 5.547, 16.831], [8.313, 4.833, 18.28], [6.295, 5.249, 9.977], [3.332, 4.054, 17.553], [5.41, 1.855, 9.118], [7.563, 5.496, 14.444], [1.254, 7.345, 16.043], [6.954, 1.805, 15.945], [3.506, 7.072, 17.591]]}, "run_times": ["melt and quench of 2 cells with the learned potential PET-MAD, 64 runs (162 atoms): 2,088 to 6,656 s each on 4 vCPUs (AMD EPYC, Intel Xeon).", "r²SCAN relaxation, 127 runs (162 atoms): 109 to 982 s each on 16 vCPUs (AMD EPYC, Intel Xeon).", "HSE06 single point, 4 runs (162 atoms): 477 to 1,001 s each on 16 vCPUs (AMD EPYC, Intel Xeon)."]}